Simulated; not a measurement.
{"formula": "YVO4", "space_group": "I4_1/a", "property": "point defect", "of": {"defect": "Mo on V's site"}, "method": {"name": "r²SCAN supercell at one k-point, searched from several starting structures in PBEsol, relaxed in VASP, given its energies by single points in our DFT code, corrected for its size, and set against HSE06's band edges", "program": "VASP 6.6.1 for the supercells' structures, with our DFT code for their energies, our DFT code for the band edges and the permittivity, and pydefect 0.10.1 for the correction", "known_error": "Twenty donors' levels were 0.15 eV from measured ones on average, but the seven deeper than 0.1 eV were 0.4 off and the worst 1.4; formation energies were 0.5 eV off for Schottky and Frenkel pairs, nearly all in halides, and a like calculation of neutral oxygen vacancies was 0.8 eV off. All those tests but the oxygen vacancies' had VASP's energies for the supercells, and not our DFT code's. The cells weren't relaxed again in our DFT code, which would usually change the energies only slightly. A capture's relaxation and emission peak are more sensitive to that."}, "notes": ["Charges from +1 to −1 were calculated, in a supercell of 60 atoms whose images lie 9.7 Å apart. There, at one mean-value k-point, away from Γ, VASP relaxed seven defect structures with PBEsol, and then, with r²SCAN, the best at each charge that the defect held. A relaxation stops, often at its first step in the second functional, once it is predicted to gain under 4 meV more in the first or 8 meV in the second, and that gain is counted. One that runs out of steps may have up to 50 meV left. The size correction (after Kumagai and Oba) uses a static permittivity of 12.0 to 17.4 by axis.", "Only the nearest neighbours are listed, so longer bonds may be left out. In such a compound of V, HSE06's gap may be too wide as well as too narrow, and the levels' depths err with it. The edges' error also passes into the formation energies of charged states, and of those with a shallow or localised carrier.", "The remaining notes are on the crystal's structure and ground state.", "A real form can lie above another if it is made at high pressure or temperature. DFT can also misrank two forms, as r²SCAN puts rutile above anatase, and hcp Co above bcc.", "In our tests on thirteen oxides of pentavalent V, the gap in r²SCAN was from 13% narrower than the measured one to 30% wider, and more often wider."], "caution": "Some of these results are doubtful; see the notes after them.", "values": {"host_band_gap_eV": 4.4, "stable_charges": [1, 0], "further_charges_may_be_stable": true, "transition_levels": [{"charges": "+1/0", "above_valence_band_eV": 3.5, "below_conduction_band_eV": 0.9}], "formation_energy_with_fermi_level_at_valence_band_top_eV": {"+1": -3.29, "0": 0.21}, "formation_energy_with_fermi_level_in_mid_gap_eV": -1.1, "growth_for_these_energies": {"favours_the_defect": "most", "chemical_potentials_from_elements_at_0_K_eV": {"Mo": -0.96, "V": -2.97}, "in_equilibrium_with": ["solid MoO₂ from the Materials Project", "solid Y₂MoO₆ from the Materials Project"]}, "unpaired_electrons": {"+1": 0, "0": 1}, "capture_of_a_carrier": {"charge_before": 0, "captures": "hole", "zero_phonon_line_eV": 3.5, "relaxation_energy_eV": null, "mean_phonon_energy_meV": null, "huang_rhys_factor": null, "classical_barrier_to_nonradiative_capture_eV": null, "emission_peak_if_radiative_eV": null, "emission_width_at_300_K_eV": null}}, "structure": {"origin_choice": 2, "cell": {"a": 5.028, "c": 11.203}, "sites": [["Y", "4a", 0, 0.25, 0.125], ["V", "4b", 0, 0.25, 0.625], ["O", "16f", 0.1446, 0.0034, 0.2946]], "relaxed_in": "r²SCAN", "starting_structure": "a calculated one from the Materials Project"}, "ground_state": {"method": "r²SCAN", "program": "our DFT code", "energy_above_hull_meV_per_atom": 24, "magnetic_order": "none"}, "notes_on_the_results": {"notes": ["Aligned by the mean electrostatic potential, HSE06's valence-band top lies 0.71 eV below r²SCAN's, and its conduction-band bottom 0.56 eV above r²SCAN's, whose gap is 3.14 eV with the supercell's settings. Unless it is said below, a deep level stays put while those edges move, so its depth changes by that edge's shift.", "The formation energies and levels are from single points in our DFT code with r²SCAN, at the same k-point, on the structures that VASP relaxed: the perfect cell's and the defect's at charges of +1, 0 and −1. The elements' energies are our DFT code's too, as the chemical potentials are. The structures, the spins, the orbitals that decide which states count and the relaxation that follows a capture are VASP's. So are r²SCAN's own gap and band edges above, and the energy by which the perfect crystal traps a carrier, which therefore compares only roughly with the energies here.", "At a charge of +1, it has 4 O at 1.77 Å, where V had 4 O at 1.72 Å. At a charge of 0, with one unpaired electron and 63% of the atoms' spin on one Mo, it has 4 O at 1.82 Å, where V had 4 O at 1.72 Å.", "At a charge of 0 the defect can capture a hole from the valence-band top, which frees 3.50 eV. The energy that the atoms then give to phonons is too sensitive to the small forces that were left on the initial structure, so it isn't given, and nor is what follows from it. Any error in HSE06's gap passes into these energies. The hole is taken from its band's edge, though by this method it first traps itself in this crystal, by 0.31 eV, which would lower the zero-phonon line by as much.", "Where Mo has a partly filled d or f shell, its levels are less sure, since r²SCAN misplaces such a shell. At a charge of −1 the extra electrons spread widely from each of the search's usual starting structures that settled in PBEsol, whose conduction band lies too low. A DX centre isn't ruled out.", "These numbers aren't settled, and are only for information. With the Fermi level at the valence-band top, the formation energy came out at 5.52 eV at a charge of −1.", "O₂ is taken as no richer than at 1000 K and 1 bar, and all else is at 0 K. With the Fermi level less than 3.29 eV above the valence-band top its energy is below zero, so it would form until it had pushed the Fermi level back.", "The remaining notes are on the crystal's structure and ground state.", "The crystal lies 24 meV per atom above another structure of this formula, a measured one (COD 9009764) in space group I4_1/amd."]}, "run_times": {"this_property": ["Our DFT code, r²SCAN single point, 5 runs: from 4 s (12 atoms, 75 k-points) to 77 s (60 atoms, 1 k-point, spin-polarised) on 4 vCPUs (Intel Xeon), summing to 3.0 min.", "Our DFT code, HSE06 single point with band energies (12 atoms, 32 k-points, bands at 2 k-points): 19 s on 16 vCPUs (Intel Xeon).", "Our DFT code, r²SCAN single point with band energies (12 atoms, 128 k-points, bands at 4 k-points): 6 s on 4 vCPUs (AMD EPYC).", "Our DFT code, r²SCAN DFPT Γ-point phonons, permittivity and Born charges with their ground state (12 atoms, 75 k-points, further k-points of its own for the field's response): 27 s on 4 vCPUs (Intel Xeon 6975P-C).", "pydefect, finite-size charge corrections, 9 runs: 2 to 3 s each on 4 vCPUs (AMD EPYC), summing to 20 s.", "Its runs, timed or not, include those on the perfect crystal, and any on an element, but not those behind its hull of competing phases."]}}